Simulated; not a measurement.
{"formula": "C11H11ClN2O6S", "space_group": "P-1", "property": "Bader charges", "method": {"name": "r²SCAN+rVV10, with Bader's analysis of the density", "program": "our DFT code", "known_error": "In our tests on over 100 crystals, our DFT code's and VASP's mean charges of an element differed by 0.01 e in the median, and by about 0.3 e at most, in perchlorates, where our DFT code's match a calculation with all the electrons."}, "notes": ["Sites are numbered by element in the order of the structure's list, and are given only where an element's atoms differ by 0.05 e or more.", "A Bader charge is not an oxidation state: in a salt it's usually smaller, and in an alloy it also counts how the atoms share the space.", "Our own script averages the atoms' charges, and gives any maximum of the density on a bond between two like atoms of a non-metal or metalloid to those atoms.", "The remaining notes are on the crystal's structure and ground state.", "In a crystal of molecules, the gap in r²SCAN+rVV10 was typically 35 to 45% narrower than by G₀W₀ in our tests."], "caution": "The crystal's structure or ground state is in some doubt; see the notes after the results.", "structure": {"cell": {"a": 5.465, "b": 7.503, "c": 15.888, "alpha": 81.82, "beta": 80.71, "gamma": 76.01}, "sites": [["C", "2i", -0.0288, 0.2358, 0.4663], ["C", "2i", 0.0896, 0.6897, 0.0684], ["C", "2i", 0.0861, 0.9199, 0.1603], ["C", "2i", 0.154, 0.7555, 0.6718], ["C", "2i", 0.1756, 0.8164, 0.5844], ["C", "2i", 0.1478, 0.9845, 0.8643], ["C", "2i", 0.1451, 0.2138, 0.9549], ["C", "2i", 0.1538, 0.4069, 0.3451], ["C", "2i", 0.141, 0.3477, 0.431], ["C", "2i", 0.2034, 0.755, 0.1263], ["C", "2i", 0.2664, 0.0502, 0.9207], ["H", "2i", -0.0475, 0.1913, 0.5345], ["H", "2i", 0.0188, 0.3998, 0.2324], ["H", "2i", 0.1838, 0.5616, 0.0419], ["H", "2i", 0.1752, 0.9705, 0.2056], ["H", "2i", 0.2328, 0.2656, 1], ["H", "2i", 0.3086, 0.9024, 0.5584], ["H", "2i", 0.273, 0.4979, 0.3121], ["H", "2i", 0.2568, 0.3908, 0.4699], ["H", "2i", 0.4155, 0.8908, 0.6941], ["H", "2i", 0.3848, 0.6785, 0.145], ["H", "2i", 0.4503, 0.9733, 0.9369], ["O", "2i", 0.1339, 0.6387, 0.8592], ["O", "2i", 0.1642, 0.212, 0.6525], ["O", "2i", 0.4028, 0.9372, 0.3458], ["O", "2i", 0.4127, 0.3125, 0.7378], ["O", "2i", 0.5145, 0.6306, 0.4132], ["O", "2i", 0.447, 0.2788, 0.1538], ["N", "2i", 0.009, 0.3541, 0.2963], ["N", "2i", 0.3038, 0.8005, 0.7232], ["S", "2i", 0.2936, 0.768, 0.8292], ["Cl", "2i", 0.413, 0.2415, 0.6579]], "relaxed_in": "r²SCAN+rVV10", "starting_structure": "a measured one from the Crystallography Open Database"}, "values": {"mean_charges_e": {"C": 0.12, "H": 0.18, "O": -1.16, "N": -1.41, "S": 3.14, "Cl": 3.28}, "charges_of_unlike_sites_e": {"C1": 0.01, "C2": -0.02, "C3": 0.0, "C4": 1.02, "C5": 0.06, "C6": -0.21, "C7": 0.0, "C8": 0.45, "C9": 0.04, "C10": -0.02, "C11": 0.0, "H1": 0.14, "H2": 0.53, "H3": 0.07, "H4": 0.1, "H5": 0.07, "H6": 0.1, "H7": 0.16, "H8": 0.14, "H9": 0.53, "H10": 0.1, "H11": 0.08, "O1": -1.37, "O2": -1.05, "O3": -1.02, "O4": -1.06, "O5": -1.06, "O6": -1.37, "N1": -1.35, "N2": -1.47}, "mean_basin_volumes_Å3": {"C": 10.2, "H": 5.3, "O": 16.9, "N": 12.5, "S": 5.8, "Cl": 5.5}}, "ground_state": {"method": "r²SCAN+rVV10", "program": "our DFT code", "energy_above_hull_meV_per_atom": 489, "magnetic_order": "none"}, "notes_on_the_results": {"notes": ["The remaining notes are on the crystal's structure and ground state.", "The crystal's relaxation moved far from the starting structure.", "Its volume ends 6% smaller than in the measured structure from which it began. The calculation leaves out thermal and zero-point expansion."]}, "run_times": {"this_property": ["Our DFT code, r²SCAN+rVV10 single point with Bader charges (64 atoms, 80 k-points): 56 s on 16 vCPUs (AMD EPYC)."]}}